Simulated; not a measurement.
{"formula": "U2Ni12P7", "space_group": "P-6", "property": "orbital make-up of the electronic states", "method": {"name": "r²SCAN, with Löwdin's projections of the states", "program": "our DFT code", "known_error": "In our tests on 61 crystals, our DFT code and VASP agreed within 0.05 eV on a centre and 1 point on a share nine times in ten, but another choice of orbitals often changes a share by 10 to 60% of itself, and typically moves a centre by 0.1 eV, or by 0.3 for an early metal's d and 0.7 for a metal's p."}, "notes": ["Our DFT code projects the states on free atoms' orbitals, made orthogonal by Löwdin's method, and our own script averages over energy, so counts and shares are approximate.", "A shell's centre is the mean energy of the middle 80% of its filled states, over all its element's atoms, and its marks are the means around their 10% and 90% points. Its count includes its share of the bonds, so a formally empty shell has one too.", "Energies are from the Fermi level, and states are counted down to −12 eV, or −17 for U 6d and P 3p. A shell may have gaps between its marks, so its centre is a mean and needn't be a level. Weight in a distant band can pull a mark far out, and the centre too.", "In reality the 5f states of U are much changed by spin–orbit coupling and by correlation, which are left out, so their figures are only a rough guide.", "Densities of states are of both spins, and are converged to about 5%, except beside narrow peaks and in dips. Those at the Fermi level are averaged over about 0.1 eV, so beside a steep edge they take in its tail.", "The rest of the states lies in shells that aren't named, such as most elements' outer s, or in no orbital, as between the atoms. Most metals' empty p shells aren't projected on, so their neighbours' counts and shares take in part of that weight.", "The d shell of U is wide enough to take in part of the neighbours' states, so its weight in the filled states and at the Fermi level can be too high.", "The remaining notes are on the crystal's structure and ground state.", "A partly filled 5f shell has several states in r²SCAN, and a calculation can end in one that is up to 0.1 eV per atom above the lowest, with another gap and another ranking of the magnetic orders. In our tests, r²SCAN's volumes for metals with moments on uranium ran from 4% too small to 7% too large.", "DFT can miss strong correlation in the 5f bands of uranium, so the real states at the Fermi level may be quite different.", "r²SCAN can give a metal moments that are too large, or that the real one lacks, and can choose the wrong order."], "caution": "The crystal's structure or ground state is in some doubt; see the notes after the results.", "structure": {"cell": {"a": 9.038, "c": 3.671}, "sites": [["U", "1a", 0, 0, 0], ["U", "1d", "1/3", "2/3", 0.5], ["Ni", "3j", 0.0991, 0.3938, 0], ["Ni", "3j", 0.3943, 0.2114, 0], ["Ni", "3k", 0.0494, 0.7646, 0.5], ["Ni", "3k", 0.5474, 0.1212, 0.5], ["P", "1e", "2/3", "1/3", 0], ["P", "3j", 0.0715, 0.6292, 0], ["P", "3k", 0.2658, 0.0402, 0.5]], "relaxed_in": "r²SCAN", "starting_structure": "a calculated one from the Materials Project"}, "values": {"filled_shells": {"U 6d": {"electrons_per_atom": 3.1, "centre_eV": null, "lower_mark_eV": null, "upper_mark_eV": -0.7}, "U 5f": {"electrons_per_atom": 3.0, "centre_eV": -0.76, "lower_mark_eV": -3.3, "upper_mark_eV": -0.1}, "Ni 3d": {"electrons_per_atom": 8.8, "centre_eV": -2.44, "lower_mark_eV": -4.6, "upper_mark_eV": -0.9}, "P 3p": {"electrons_per_atom": 3.7, "centre_eV": -5.33, "lower_mark_eV": -7.4, "upper_mark_eV": -1.9}}, "states_at_the_fermi_level_per_eV_per_atom": 0.69, "mean_states_per_eV_per_atom_in_ranges_from_the_fermi_level": {"−1.5 to 0 eV": 0.94, "−0.3 to 0 eV": 0.89, "0 to 0.3 eV": 0.58, "0 to 1.5 eV": 0.58}, "shares_at_the_fermi_level_percent": {"Ni 3d": 50, "U 5f": 25, "P 3p": 14, "U 6d": 6, "the rest": 5}, "states_at_the_fermi_level_per_eV_per_atom_of_its_element": {"U 6d": 0.43, "U 5f": 1.78, "Ni 3d": 0.6, "P 3p": 0.29}}, "ground_state": {"method": "r²SCAN", "program": "our DFT code", "energy_above_hull_meV_per_atom": 9, "magnetic_order": "antiferromagnetic", "kind_of_order_is_decided_in_this_method": false}, "notes_on_the_results": {"notes": ["Part of U 6d lies far down, among the s bands, which pull its lower mark down to −10.9 eV, and can pull its centre too, which comes out at −4.17 eV, so neither is given as a value.", "Within 1.5 eV of the Fermi level the density of states, per eV and atom and averaged over about 0.1 eV, is highest (1.47) at −0.95 eV. It stays above half of that from −1.23 to −0.68 eV. Within 1.5 eV of the Fermi level it is lowest (0.46) at −1.30 eV.", "The remaining notes are on the crystal's structure and ground state.", "The ground state's moments on uranium are the spins alone, without the orbital moments that spin–orbit coupling brings. The real moments on uranium, and their order, may be quite different, and in many such metals they vanish.", "The magnetic order is undecided, since a further order might lie lower by a rougher run, and the search that included it couldn't be completed.", "In its magnetic order, a distortion strains the crystal by up to 0.7% and shifts atoms by up to 0.03 Å, which is averaged out in the structure that is given."]}, "run_times": {"this_property": ["Our DFT code, r²SCAN single point with density of states (42 atoms, 120 k-points, 720-point k-mesh for the density of states, spin-polarised): 66 min on 16 vCPUs (AMD EPYC)."]}}